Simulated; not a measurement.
{"formula": "C17H17BrO3", "space_group": "P-1", "property": "refractive index and optical absorption", "method": {"name": "r²SCAN+rVV10 by independent particles, moved to HSE06's gap, without excitons, local fields, phonons or spin–orbit coupling", "program": "dft", "known_error": "In our tests on three crystals of molecules or rare-gas atoms the refractive index was 6 to 9% too high, partly because their relaxed cells are denser than the measured ones."}, "notes": ["Local fields, which are strong in a molecule or a molecular ion, would lower the index most along its bonds, and can halve the birefringence, though they hardly changed a carbonate's.", "The onsets rest on HSE06's gap, which is too narrow in such crystals, and leave out excitons, which lower a real edge and so take back much of that error, or reverse it. In our two tests, that gap lay 0.3 and 0.4 eV above the measured edge of absorption.", "Coordinates of k are in the reciprocal axes of the conventional cell.", "The remaining notes are on the crystal's structure and ground state.", "In a crystal of molecules, the gap in r²SCAN+rVV10 was typically 35 to 45% narrower than by G₀W₀ in our tests."], "structure": {"cell": {"a": 6.549, "b": 7.128, "c": 15.894, "alpha": 81.59, "beta": 80.26, "gamma": 75.38}, "sites": [["C", "2i", -0.0025, 0.2725, 0.121], ["C", "2i", 0.0083, 0.3711, 0.4141], ["C", "2i", 0.0538, 0.6851, 0.7292], ["C", "2i", 0.0915, 0.2343, 0.3391], ["C", "2i", 0.1221, 0.1971, 0.9702], ["C", "2i", 0.1205, 0.0249, 0.375], ["C", "2i", 0.1599, 0.475, 0.7114], ["C", "2i", 0.1632, 0.2556, 0.0445], ["C", "2i", 0.1892, 0.4823, 0.6138], ["C", "2i", 0.2232, 0.4332, 0.396], ["C", "2i", 0.2765, 0.1739, 0.8987], ["C", "2i", 0.3117, 0.2864, 0.3288], ["C", "2i", 0.3306, 0.9639, 0.4111], ["C", "2i", 0.362, 0.2913, 0.0466], ["C", "2i", 0.4713, 0.2144, 0.9022], ["C", "2i", 0.4677, 0.0961, 0.3577], ["C", "2i", 0.484, 0.7272, 0.025], ["H", "2i", 0.0298, 0.8358, 0.0309], ["H", "2i", 0.0223, 0.7043, 0.5217], ["H", "2i", 0.0498, 0.3833, 0.7406], ["H", "2i", 0.1702, 0.7729, 0.7262], ["H", "2i", 0.2062, 0.339, 0.593], ["H", "2i", 0.2059, 0.5857, 0.3696], ["H", "2i", 0.2462, 0.1217, 0.8425], ["H", "2i", 0.3082, 0.4193, 0.7389], ["H", "2i", 0.3107, 0.4071, 0.4509], ["H", "2i", 0.3316, 0.5354, 0.5856], ["H", "2i", 0.293, 0.994, 0.4786], ["H", "2i", 0.3685, 0.3495, 0.2651], ["H", "2i", 0.3322, 0.6962, 0.0226], ["H", "2i", 0.3991, 0.3328, 0.104], ["H", "2i", 0.3993, 0.8077, 0.4106], ["H", "2i", 0.414, 0.8777, 0.6074], ["H", "2i", 0.4446, 0.9738, 0.6988], ["O", "2i", -0.0074, 0.9251, 0.3789], ["O", "2i", 0.0757, 0.308, 0.1882], ["O", "2i", 0.1828, 0.7459, 0.8767], ["Br", "2i", 0.3136, 0.8122, 0.195]], "relaxed_in": "r²SCAN+rVV10", "starting_structure": "a measured one from the Crystallography Open Database"}, "values": {"refractive_index_at_long_wavelengths": 1.71, "electronic_permittivity": 2.93, "refractive_index_at_589_nm": 1.74, "refractive_index_at_589_nm_by_polarisation": {"at 35° from b": 1.6, "at 43° from c": 1.77, "at 48° from a": 1.85}, "birefringence_at_long_wavelengths": 0.225, "birefringence_at_589_nm": 0.254, "abbe_number": 33, "onset_of_direct_absorption_at_1_per_μm_eV": 5.01, "onset_above_band_gap_eV": 0.43, "onset_of_direct_absorption_at_10_per_μm_eV": 5.05, "direct_absorption_at_589_nm_per_μm": 0, "efficiency_of_an_ideal_solar_cell_0.5_μm_thick_by_direct_absorption_percent": 0.0}, "ground_state": {"method": "r²SCAN+rVV10", "program": "dft", "energy_above_hull_meV_per_atom": 198, "magnetic_order": "none"}, "notes_on_the_results": {"notes": ["Every transition is moved up by 1.14 eV, which makes the least direct gap 4.64 eV, as in HSE06. The band gap in HSE06 is 4.58 eV, and without phonons nothing is absorbed between the two.", "The transition across r²SCAN+rVV10's least direct gap, at a point near k = (0.54, 0.28, 0), is forbidden or nearly so: its Kane energy 2|p|²/m is under 0.01 eV. The first transition at that point whose mean Kane energy is 1 eV or more lies 0.57 eV higher.", "Direct absorption that is under 1 per μm, but can still matter in a thick piece, begins at the least direct gap of 4.64 eV.", "The polarisations' onsets lie close together: their spread, from where one reaches 1 per μm to where all do, is 0.06 eV.", "Up to 12 eV, the mean ε₂, smoothed by 0.1 eV, has peaks of 3.9 at 5.3 eV, 2.3 at 6.5 eV and 2.7 at 9.5 eV.", "The remaining notes are on the crystal's structure and ground state.", "Its volume ends 7% smaller than in the measured structure from which it began. The calculation leaves out thermal and zero-point expansion."]}, "run_times": {"this_property": ["HSE06 single point with band energies (76 atoms, 9 k-points, bands at 8 k-points): 42 s on 16 vCPUs (AMD EPYC).", "r²SCAN+rVV10 single point with independent-particle optics (76 atoms, 32 k-points, 16-point k-mesh for the optics, 286 bands, k·p interpolation between the k-points): 47 s on 16 vCPUs (AMD EPYC).", "r²SCAN+rVV10 single point with independent-particle optics (76 atoms, 32 k-points, 1 k-point for the optics, 112 empty bands): 44 s on 16 vCPUs (AMD EPYC).", "Together these used 35 vCPU-minutes."]}}